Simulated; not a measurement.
{"formula": "C5H6N2O5", "space_group": "P-1", "property": "band gap under pressure", "method": {"name": "r²SCAN+rVV10, from cells of slightly less and more volume with the shape and atoms relaxed, at 0 K", "program": "dft", "known_error": "In our tests of r²SCAN on nine mostly stiff crystals without moments, the gap's dE/d ln V was on average 1.0 eV from the measured one and its dE/dP 7 meV per GPa, though a soft crystal's error per GPa can be many times that."}, "notes": ["Its molecules, chains or layers are only weakly bound to one another, so the modulus, and any slope per GPa, is rough.", "The remaining notes are on the crystal's structure and ground state.", "In a crystal of molecules, the gap in r²SCAN+rVV10 was typically 35 to 45% narrower than by G₀W₀ in our tests."], "values": {"gap_slope_with_pressure_meV_per_GPa": -128, "gap_slope_with_log_volume_eV": 1.94, "least_direct_gap_slope_with_log_volume_eV": 1.14, "hydrostatic_bulk_modulus_GPa": 15.2}, "structure": {"cell": {"a": 5.796, "b": 6.561, "c": 9.29, "alpha": 76.93, "beta": 73.27, "gamma": 70.72}, "sites": [["C", "2i", 0.0089, 0.0154, 0.2362], ["C", "2i", 0.0433, 0.141, 0.0984], ["C", "2i", 0.1732, 0.71, 0.9502], ["C", "2i", 0.2166, 0.8441, 0.2968], ["C", "2i", 0.436, 0.8237, 0.7075], ["H", "2i", 0.0591, 0.4601, 0.753], ["H", "2i", 0.2058, 0.5277, 0.5843], ["H", "2i", 0.2282, 0.1283, 0.0251], ["H", "2i", 0.2435, 0.064, 0.5653], ["H", "2i", 0.4394, 0.4011, 0.1191], ["H", "2i", 0.4281, 0.2943, 0.7406], ["O", "2i", 0.1684, 0.588, 0.0746], ["O", "2i", 0.1685, 0.7353, 0.4205], ["O", "2i", 0.2227, 0.4629, 0.687], ["O", "2i", 0.3543, 0.2002, 0.3778], ["O", "2i", 0.4397, 0.8249, 0.2066], ["N", "2i", 0.2226, 0.9678, 0.6701], ["N", "2i", 0.4004, 0.7087, 0.8512]], "relaxed_in": "r²SCAN+rVV10", "starting_structure": "a measured one from the Crystallography Open Database"}, "ground_state": {"method": "r²SCAN+rVV10", "program": "dft", "energy_above_hull_meV_per_atom": 97, "band_gap_eV": 2.72, "magnetic_order": "none"}, "notes_on_the_results": {"notes": ["With 2% less and more volume (steps of 0.02 in ln V), and the shape and atoms relaxed, the pressure changes by +0.33 and −0.28 GPa, which is a bulk modulus of 15.2 GPa. Each 1% of volume changes a by 0.23%, b by 0.48% and c by 0.47%, and the angles too.", "The r²SCAN+rVV10 gap changes by −39 meV when squeezed and by +39 meV when stretched, so dE/d ln V is 1.94 eV and dE/dP is −127.7 meV per GPa.", "The least direct gap changes by −23 meV when squeezed and by +23 meV when stretched, so its dE/d ln V is 1.14 eV and its dE/dP is −75.4 meV per GPa.", "The remaining notes are on the crystal's structure and ground state.", "Its volume ends 8% smaller than in the measured structure from which it began. The calculation leaves out thermal and zero-point expansion."]}, "run_times": {"this_property": ["r²SCAN+rVV10 relaxation in a fixed cell, 11 runs (36 atoms, 140 k-points): from 17 s (1 step) to 72 s (9 steps) on 16 vCPUs, summing to 8.2 min.", "r²SCAN+rVV10 single point with band energies, 3 runs (36 atoms, 32 k-points, bands at 79 k-points): 10 to 31 s each on 16 vCPUs (Intel Xeon), summing to 58 s.", "Together these used 2.5 vCPU-hours."]}}